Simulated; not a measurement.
{"formula": "Nb4V3Rh", "space_group": "P4/mmm", "property": "plasma frequency and Fermi velocity", "method": {"name": "r²SCAN", "program": "The DFT code and BoltzTraP2 26.3.1", "known_error": "In our tests on 28 metals, its plasma frequencies missed the measured ones by 13% in the median and were mostly too high, most of all in the magnets Fe and FeSn, at 1.7 and 2.6 times the measured."}, "notes": ["BoltzTraP2 interpolated the bands from 3641 irreducible k-points. The sums over the Fermi surface are at 300 K, without spin–orbit coupling. The plasma frequency is Drude's, unscreened. All electrons are taken to have one mean free path λ, which isn't calculated. Correlations that make electrons heavier are left out.", "These are the figures of the magnetic order that is given, and can change much with that order."], "caution": "The crystal's structure or ground state is in some doubt; see the notes after the results.", "structure": {"cell": {"a": 4.451, "c": 6.337}, "sites": [["Nb", "4i", 0, 0.5, 0.2455], ["V", "1a", 0, 0, 0], ["V", "1b", 0, 0, 0.5], ["V", "1c", 0.5, 0.5, 0], ["Rh", "1d", 0.5, 0.5, 0.5]], "relaxed_in": "r²SCAN", "starting_structure": "a calculated one from the Alexandria database"}, "values": {"plasma_frequency_eV": 5.01, "rms_fermi_velocity_1e5_m_per_s": 4.2, "resistivity_times_mean_free_path_1e-16_ohm_m2": 8.75, "lowest_plasma_frequency_eV": 4.01, "highest_plasma_frequency_eV": 5.44, "resistivity_times_mean_free_path_along_best_axis_1e-16_ohm_m2": 7.21, "resistivity_times_mean_free_path_along_worst_axis_1e-16_ohm_m2": 15.3}, "ground_state": {"method": "r²SCAN", "program": "dft", "energy_above_hull_meV_per_atom": 58, "magnetic_order": "antiferromagnetic", "kind_of_order_is_decided_in_this_method": false}, "notes_on_the_results": {"notes": ["The plasma frequency is 5.44 eV in the ab plane and 4.01 along c, with a root mean square of 5.01. On their own k-mesh, these sums have 0.85 states per eV and atom at the Fermi level.", "The resistivity times λ is 7.21 × 10⁻¹⁶ Ω m² in the ab plane and 15.3 along c, with a harmonic mean of 8.75.", "The remaining notes are on the crystal's structure and ground state.", "The magnetic order is undecided, since the lowest states are too close to rank with confidence. DFT often gives a metal weak moments that the real one lacks, so this one's may not be real."]}, "run_times": {"this_property": ["r²SCAN single point with band energies, 23 runs (16 atoms, 384 k-points, spin-polarised): from 36 s (bands at 44 k-points) to 99 s (bands at 320 k-points) on 16 vCPUs (AMD EPYC), summing to 24 min.", "BoltzTraP2, band interpolation and Boltzmann transport, 5 runs (16 atoms): from 8 s (32 bands, 44 irreducible k-points) to 32 s (32 bands, 1,320 irreducible k-points) on 4 vCPUs (AMD EPYC), summing to 80 s.", "BoltzTraP2, band interpolation and Boltzmann transport (16 atoms, 32 bands, 3,641 irreducible k-points): 90 s on 32 vCPUs (Intel Xeon).", "Together these used 7.3 vCPU-hours."]}}